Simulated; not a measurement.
{"material": "amorphous Si₀.₉Zr₀.₁O₁.₂₂N₀.₅₂ on 4H-SiC", "family": "amorphous insulators on GaN and silicon carbide", "design": {"channel": "4H-SiC", "host": "Si", "guest": "Zr", "share": 0.1, "nitrogen": 0.3}, "what": "one periodic stack of amorphous Si₀.₉Zr₀.₁O₁.₂₂N₀.₅₂ and 4H-SiC(0001), with two interfaces", "formula": "Zr4C120H24N24O56Si156", "method": "Quenched from the melt with the learned potential PET-MAD, and partly relaxed in r²SCAN with the channel's inner planes held. The barriers use this stack's line-up, HSE06 edges for the channel, and dielectric-dependent PBE0 edges for the vibrating glass. The channel is two mirrored halves, whose backs are capped with hydrogen and face each other across a gap.", "check_against_measurements": {"summary": "Barriers for holes were compared with 18 photoemission values from three groups, mostly of simple oxides on GaN. A change of insulator within one group's values was 0.63 eV off, against 1.03 eV for predicting no change, but among the metal oxides alone it was hardly better than predicting no change. Barriers for electrons failed the same check (1.6 eV off, no better than no change), and oxynitrides, the interface's own dipole and the other properties are unchecked.", "properties": {"barrier for holes": {"bar": "missed, with an error in a change of 0.63 eV, where 0.5 was allowed and predicting no change gives 1.03", "least_change_taken_as_resolved": "0.65 eV"}}, "failed": {"barrier for electrons": "an error in a change of 1.63 eV, against a bar of 0.50 and 1.60 for predicting no change"}}, "known_limit": "Against 12 measured cases on GaN and SiC, ten of this method's conduction edges were within about 0.8 eV, as often high as low. MgO's was about 3 eV too low, and that of an oxide of Al and Ti 1.5 eV too high. So a change in the barrier for electrons between insulators was no better than predicting none.", "caveats": ["By our own rule, a cell is partly crystallised if its cations' strongest Bragg peak is over half a perfect crystal's. Glassy ones have 0.15 to 0.4 of it, and some lie between.", "The hybrid's gaps of these glasses can miss those of real films by about 2 eV either way. Silica's is 9.9 eV against a measured 8.9 (Afanas'ev and Stesmans, 2000), and MgO's barriers on GaN are 2.3 eV for holes and 0.1 for electrons, against a measured 1.2 and 2.8 (Supardan and colleagues, 2019)."], "against_photoemission": "This very pair wasn't compared. In the check's SiO₂ on 4H-SiC, the insulator's conduction edge over the channel's valence edge is 0.13 eV above one group's measured value, and the barrier for holes is 0.88 eV above one group's measured value. Nitrogen moves the valence edge, and this design may miss by another amount.", "quench_ps": 13.8, "partly_crystallised": false, "strongest_bragg_peak_of_the_cations": 0.175, "barriers_ev": {"electrons": 2.161, "holes": 1.395}, "r2scan_gap_at_one_k_point_ev": 2.295, "largest_force_left_ev_angstrom": 0.036, "structure_from_learned_potential": {"lattice_angstrom": [[9.228, 5.328, 0.0], [-9.228, 5.328, 0.0], [0.0, 0.0, 44.431]], "sites_fractional": [["Si", 0.0034, 0.5001, 0.6155], ["Si", 0.1627, 0.8311, 0.615], ["Si", 0.0019, 0.9974, 0.6186], ["Si", 0.168, 0.3332, 0.6158], ["Si", 0.3324, 0.6647, 0.616], ["Si", 0.3413, 0.1703, 0.6159], ["Si", 0.5059, 0.4972, 0.6174], ["Si", 0.6633, 0.8389, 0.62], ["Si", 0.4877, 0.9896, 0.6175], ["Si", 0.6733, 0.3281, 0.6175], ["Si", 0.8322, 0.6663, 0.6196], ["Si", 0.836, 0.1681, 0.6154], ["C", 0.1674, 0.666, 0.6011], ["C", 0.3309, 0.9998, 0.6015], ["C", 0.1683, 0.1654, 0.6039], ["C", 0.3378, 0.4993, 0.6032], ["C", 0.4981, 0.8312, 0.6028], ["C", 0.5082, 0.3343, 0.6019], ["C", 0.6676, 0.6708, 0.6053], ["C", 0.8352, 0.999, 0.6044], ["C", 0.6625, 0.1583, 0.6034], ["C", 0.8349, 0.5004, 0.6041], ["C", 0.9956, 0.8306, 0.603], ["C", 0.0018, 0.3332, 0.6011], ["Si", 0.1668, 0.6665, 0.5595], ["Si", 0.3334, 0.0002, 0.5597], ["Si", 0.1665, 0.166, 0.5605], ["Si", 0.3345, 0.5002, 0.5603], ["Si", 0.4998, 0.833, 0.5603], ["Si", 0.5018, 0.3335, 0.5599], ["Si", 0.6669, 0.668, 0.5613], ["Si", 0.8336, 0.9992, 0.5609], ["Si", 0.665, 0.1648, 0.5604], ["Si", 0.8334, 0.5005, 0.5607], ["Si", 0.9984, 0.8326, 0.5604], ["Si", 0.0004, 0.3334, 0.5594], ["C", 0.1667, 0.5, 0.5461], ["C", 0.3333, 0.8333, 0.5461], ["C", 0.1667, 1.0, 0.5461], ["C", 0.3333, 0.3333, 0.5461], ["C", 0.5, 0.6667, 0.5461], ["C", 0.5, 0.1667, 0.5461], ["C", 0.6667, 0.5, 0.5461], ["C", 0.8333, 0.8333, 0.5461], ["C", 0.6667, 1.0, 0.5461], ["C", 0.8333, 0.3333, 0.5461], ["C", 0.0, 0.6667, 0.5461], ["C", 0.0, 0.1667, 0.5461], ["Si", 0.1667, 0.5, 0.5034], ["Si", 0.3333, 0.8333, 0.5034], ["Si", 0.1667, 1.0, 0.5034], ["Si", 0.3333, 0.3333, 0.5034], ["Si", 0.5, 0.6667, 0.5034], ["Si", 0.5, 0.1667, 0.5034], ["Si", 0.6667, 0.5, 0.5034], ["Si", 0.8333, 0.8333, 0.5034], ["Si", 0.6667, 1.0, 0.5034], ["Si", 0.8333, 0.3333, 0.5034], ["Si", 0.0, 0.6667, 0.5034], ["Si", 0.0, 0.1667, 0.5034], ["C", 0.1667, 0.6667, 0.4893], ["C", 0.3333, 0.0, 0.4893], ["C", 0.1667, 0.1667, 0.4893], ["C", 0.3333, 0.5, 0.4893], ["C", 0.5, 0.8333, 0.4893], ["C", 0.5, 0.3333, 0.4893], ["C", 0.6667, 0.6667, 0.4893], ["C", 0.8333, 0.0, 0.4893], ["C", 0.6667, 0.1667, 0.4893], ["C", 0.8333, 0.5, 0.4893], ["C", 0.0, 0.8333, 0.4893], ["C", 0.0, 0.3333, 0.4893], ["Si", 0.1667, 0.6667, 0.4468], ["Si", 0.3333, 0.0, 0.4468], ["Si", 0.1667, 0.1667, 0.4468], ["Si", 0.3333, 0.5, 0.4468], ["Si", 0.5, 0.8333, 0.4468], ["Si", 0.5, 0.3333, 0.4468], ["Si", 0.6667, 0.6667, 0.4468], ["Si", 0.8333, 0.0, 0.4468], ["Si", 0.6667, 0.1667, 0.4468], ["Si", 0.8333, 0.5, 0.4468], ["Si", 0.0, 0.8333, 0.4468], ["Si", 0.0, 0.3333, 0.4468], ["C", 1.0, 0.5, 0.4327], ["C", 0.1667, 0.8333, 0.4327], ["C", 0.0, 0.0, 0.4327], ["C", 0.1667, 0.3333, 0.4327], ["C", 0.3333, 0.6667, 0.4327], ["C", 0.3333, 0.1667, 0.4327], ["C", 0.5, 0.5, 0.4327], ["C", 0.6667, 0.8333, 0.4327], ["C", 0.5, 1.0, 0.4327], ["C", 0.6667, 0.3333, 0.4327], ["C", 0.8333, 0.6667, 0.4327], ["C", 0.8333, 0.1667, 0.4327], ["Si", 1.0, 0.5, 0.3901], ["Si", 0.1667, 0.8333, 0.3901], ["Si", 0.0, 0.0, 0.3901], ["Si", 0.1667, 0.3333, 0.3901], ["Si", 0.3333, 0.6667, 0.3901], ["Si", 0.3333, 0.1667, 0.3901], ["Si", 0.5, 0.5, 0.3901], ["Si", 0.6667, 0.8333, 0.3901], ["Si", 0.5, 1.0, 0.3901], ["Si", 0.6667, 0.3333, 0.3901], ["Si", 0.8333, 0.6667, 0.3901], ["Si", 0.8333, 0.1667, 0.3901], ["C", 0.1667, 0.6667, 0.3759], ["C", 0.3333, 0.0, 0.3759], ["C", 0.1667, 0.1667, 0.3759], ["C", 0.3333, 0.5, 0.3759], ["C", 0.5, 0.8333, 0.3759], ["C", 0.5, 0.3333, 0.3759], ["C", 0.6667, 0.6667, 0.3759], ["C", 0.8333, 0.0, 0.3759], ["C", 0.6667, 0.1667, 0.3759], ["C", 0.8333, 0.5, 0.3759], ["C", 0.0, 0.8333, 0.3759], ["C", 0.0, 0.3333, 0.3759], ["H", 0.1667, 0.6667, 0.3518], ["H", 0.3333, 0.0, 0.3518], ["H", 0.1667, 0.1667, 0.3518], ["H", 0.3333, 0.5, 0.3518], ["H", 0.5, 0.8333, 0.3518], ["H", 0.5, 0.3333, 0.3518], ["H", 0.6667, 0.6667, 0.3518], ["H", 0.8333, 0.0, 0.3518], ["H", 0.6667, 0.1667, 0.3518], ["H", 0.8333, 0.5, 0.3518], ["H", 0.0, 0.8333, 0.3518], ["H", 0.0, 0.3333, 0.3518], ["Si", 0.998, 0.5008, 0.0017], ["Si", 0.1599, 0.8289, 0.998], ["Si", 0.0052, 0.0101, 0.9997], ["Si", 0.1644, 0.3411, 0.9998], ["Si", 0.3378, 0.6803, 0.9978], ["Si", 0.3358, 0.1709, 0.0005], ["Si", 0.5031, 0.5054, 0.9995], ["Si", 0.6705, 0.8426, 0.9993], ["Si", 0.5022, 0.0077, 0.0017], ["Si", 0.6658, 0.3367, 0.0009], ["Si", 0.8344, 0.6744, 0.0005], ["Si", 0.8346, 0.1718, 0.0017], ["C", 0.167, 0.6687, 0.0135], ["C", 0.3286, 0.9987, 0.0135], ["C", 0.1706, 0.1754, 0.0133], ["C", 0.3351, 0.5083, 0.0118], ["C", 0.5032, 0.8398, 0.0143], ["C", 0.5005, 0.3381, 0.0148], ["C", 0.6679, 0.6731, 0.0136], ["C", 0.8372, 0.0052, 0.0141], ["C", 0.6687, 0.1724, 0.0155], ["C", 0.8326, 0.5053, 0.0138], ["C", 0.0021, 0.84, 0.0135], ["C", 0.9999, 0.337, 0.0162], ["Si", 0.1675, 0.6674, 0.0564], ["Si", 0.3317, 0.9989, 0.0564], ["Si", 0.1674, 0.1683, 0.0565], ["Si", 0.3336, 0.5018, 0.0558], ["Si", 0.5003, 0.834, 0.0566], ["Si", 0.5, 0.3342, 0.0569], ["Si", 0.6667, 0.6679, 0.0565], ["Si", 0.8339, 0.0005, 0.0567], ["Si", 0.667, 0.1676, 0.0574], ["Si", 0.8329, 0.5007, 0.0568], ["Si", 0.0009, 0.8348, 0.0565], ["Si", 0.0001, 0.3339, 0.0576], ["C", 0.1667, 0.5, 0.0707], ["C", 0.3333, 0.8333, 0.0707], ["C", 0.1667, 1.0, 0.0707], ["C", 0.3333, 0.3333, 0.0707], ["C", 0.5, 0.6667, 0.0707], ["C", 0.5, 0.1667, 0.0707], ["C", 0.6667, 0.5, 0.0707], ["C", 0.8333, 0.8333, 0.0707], ["C", 0.6667, 1.0, 0.0707], ["C", 0.8333, 0.3333, 0.0707], ["C", 0.0, 0.6667, 0.0707], ["C", 0.0, 0.1667, 0.0707], ["Si", 0.1667, 0.5, 0.1133], ["Si", 0.3333, 0.8333, 0.1133], ["Si", 0.1667, 1.0, 0.1133], ["Si", 0.3333, 0.3333, 0.1133], ["Si", 0.5, 0.6667, 0.1133], ["Si", 0.5, 0.1667, 0.1133], ["Si", 0.6667, 0.5, 0.1133], ["Si", 0.8333, 0.8333, 0.1133], ["Si", 0.6667, 1.0, 0.1133], ["Si", 0.8333, 0.3333, 0.1133], ["Si", 0.0, 0.6667, 0.1133], ["Si", 0.0, 0.1667, 0.1133], ["C", 0.1667, 0.6667, 0.1275], ["C", 0.3333, 0.0, 0.1275], ["C", 0.1667, 0.1667, 0.1275], ["C", 0.3333, 0.5, 0.1275], ["C", 0.5, 0.8333, 0.1275], ["C", 0.5, 0.3333, 0.1275], ["C", 0.6667, 0.6667, 0.1275], ["C", 0.8333, 0.0, 0.1275], ["C", 0.6667, 0.1667, 0.1275], ["C", 0.8333, 0.5, 0.1275], ["C", 0.0, 0.8333, 0.1275], ["C", 0.0, 0.3333, 0.1275], ["Si", 0.1667, 0.6667, 0.17], ["Si", 0.3333, 0.0, 0.17], ["Si", 0.1667, 0.1667, 0.17], ["Si", 0.3333, 0.5, 0.17], ["Si", 0.5, 0.8333, 0.17], ["Si", 0.5, 0.3333, 0.17], ["Si", 0.6667, 0.6667, 0.17], ["Si", 0.8333, 0.0, 0.17], ["Si", 0.6667, 0.1667, 0.17], ["Si", 0.8333, 0.5, 0.17], ["Si", 0.0, 0.8333, 0.17], ["Si", 0.0, 0.3333, 0.17], ["C", 1.0, 0.5, 0.1841], ["C", 0.1667, 0.8333, 0.1841], ["C", 0.0, 0.0, 0.1841], ["C", 0.1667, 0.3333, 0.1841], ["C", 0.3333, 0.6667, 0.1841], ["C", 0.3333, 0.1667, 0.1841], ["C", 0.5, 0.5, 0.1841], ["C", 0.6667, 0.8333, 0.1841], ["C", 0.5, 1.0, 0.1841], ["C", 0.6667, 0.3333, 0.1841], ["C", 0.8333, 0.6667, 0.1841], ["C", 0.8333, 0.1667, 0.1841], ["Si", 1.0, 0.5, 0.2267], ["Si", 0.1667, 0.8333, 0.2267], ["Si", 0.0, 0.0, 0.2267], ["Si", 0.1667, 0.3333, 0.2267], ["Si", 0.3333, 0.6667, 0.2267], ["Si", 0.3333, 0.1667, 0.2267], ["Si", 0.5, 0.5, 0.2267], ["Si", 0.6667, 0.8333, 0.2267], ["Si", 0.5, 1.0, 0.2267], ["Si", 0.6667, 0.3333, 0.2267], ["Si", 0.8333, 0.6667, 0.2267], ["Si", 0.8333, 0.1667, 0.2267], ["C", 0.1667, 0.6667, 0.2409], ["C", 0.3333, 0.0, 0.2409], ["C", 0.1667, 0.1667, 0.2409], ["C", 0.3333, 0.5, 0.2409], ["C", 0.5, 0.8333, 0.2409], ["C", 0.5, 0.3333, 0.2409], ["C", 0.6667, 0.6667, 0.2409], ["C", 0.8333, 0.0, 0.2409], ["C", 0.6667, 0.1667, 0.2409], ["C", 0.8333, 0.5, 0.2409], ["C", 0.0, 0.8333, 0.2409], ["C", 0.0, 0.3333, 0.2409], ["H", 0.1667, 0.6667, 0.265], ["H", 0.3333, 0.0, 0.265], ["H", 0.1667, 0.1667, 0.265], ["H", 0.3333, 0.5, 0.265], ["H", 0.5, 0.8333, 0.265], ["H", 0.5, 0.3333, 0.265], ["H", 0.6667, 0.6667, 0.265], ["H", 0.8333, 0.0, 0.265], ["H", 0.6667, 0.1667, 0.265], ["H", 0.8333, 0.5, 0.265], ["H", 0.0, 0.8333, 0.265], ["H", 0.0, 0.3333, 0.265], ["O", 0.5665, 0.4742, 0.8185], ["Si", 0.5254, 0.3327, 0.6679], ["Si", 0.744, 0.5904, 0.8973], ["Zr", 0.3086, 0.3431, 0.8739], ["Si", 0.9711, 0.9833, 0.6949], ["O", 0.4427, 0.9483, 0.6539], ["O", 0.2927, 0.3867, 0.7781], ["N", 0.9555, 0.3353, 0.9121], ["O", 0.6447, 0.0796, 0.6915], ["O", 0.2683, 0.9631, 0.8523], ["O", 0.17, 0.3554, 0.6524], ["Si", 0.0995, 0.8067, 0.7286], ["O", 0.4919, 0.1707, 0.9145], ["O", 0.7473, 0.6203, 0.8615], ["Si", 0.6924, 0.4903, 0.7952], ["Si", 0.9727, 0.1972, 0.8951], ["Si", 0.6859, 0.2274, 0.8208], ["O", 0.6947, 0.2815, 0.7391], ["O", 0.6558, 0.7533, 0.8222], ["Si", 0.0672, 0.2397, 0.8348], ["O", 0.0451, 0.6731, 0.7519], ["N", 0.6617, 0.8646, 0.9613], ["O", 0.8012, 0.5314, 0.7115], ["N", 0.57, 0.8814, 0.9101], ["N", 0.5205, 0.8145, 0.715], ["Si", 0.5611, 0.6838, 0.728], ["N", 0.2612, 0.8335, 0.7061], ["O", 0.8665, 0.0183, 0.9146], ["N", 0.69, 0.7002, 0.9158], ["O", 0.1717, 0.9469, 0.7503], ["N", 0.3081, 0.6575, 0.6555], ["Si", 0.1421, 0.6172, 0.7704], ["N", 0.8263, 0.9808, 0.7042], ["Si", 0.7377, 0.7759, 0.7898], ["N", 0.1233, 0.1904, 0.9065], ["N", 0.3664, 0.5008, 0.9128], ["O", 0.3026, 0.0843, 0.7998], ["O", 0.358, 0.1708, 0.9639], ["O", 0.1373, 0.0996, 0.7033], ["O", 0.6182, 0.1758, 0.8536], ["Si", 0.7109, 0.8641, 0.9241], ["O", 0.5165, 0.5082, 0.9632], ["Si", 0.7636, 0.2338, 0.6768], ["Si", 0.9956, 0.511, 0.8987], ["Si", 0.5255, 0.5348, 0.9272], ["N", 0.4464, 0.016, 0.7489], ["O", 0.7674, 0.4035, 0.8112], ["N", 0.5119, 0.0264, 0.963], ["O", 0.0189, 0.0277, 0.9629], ["Si", 0.1632, 0.4935, 0.6661], ["N", 0.0707, 0.4474, 0.7581], ["O", 0.5235, 0.4752, 0.6539], ["Zr", 0.3979, 0.6814, 0.8911], ["Si", 0.1564, 0.5599, 0.8413], ["O", 0.5294, 0.3403, 0.7042], ["O", 0.8059, 0.6671, 0.7921], ["O", 0.3529, 0.2204, 0.7484], ["Si", 0.2947, 0.8032, 0.6679], ["O", 0.3294, 0.8693, 0.9107], ["O", 0.8443, 0.1886, 0.6516], ["O", 0.7444, 0.0914, 0.7609], ["O", 0.4737, 0.5723, 0.8613], ["Si", 0.9689, 0.7362, 0.9384], ["Zr", 0.4426, 0.0515, 0.8785], ["Si", 0.8413, 0.0948, 0.7897], ["Si", 0.3239, 0.0702, 0.764], ["O", 0.4062, 0.2253, 0.8589], ["N", 0.1629, 0.829, 0.6529], ["O", 0.429, 0.5153, 0.7311], ["O", 0.6501, 0.8615, 0.6562], ["O", 0.9869, 0.479, 0.9648], ["N", 0.9768, 0.8193, 0.7056], ["O", 0.0097, 0.8799, 0.9176], ["Si", 0.5035, 0.1742, 0.9497], ["O", 0.8893, 0.3196, 0.7022], ["O", 0.0632, 0.2427, 0.7367], ["N", 0.3694, 0.1886, 0.6544], ["N", 0.0155, 0.2239, 0.7978], ["O", 0.6452, 0.3171, 0.9642], ["O", 0.591, 0.4456, 0.9079], ["Si", 0.9865, 0.3375, 0.9503], ["O", 0.6294, 0.7328, 0.7617], ["O", 0.8493, 0.9471, 0.7892], ["N", 0.1265, 0.7877, 0.9586], ["N", 0.6741, 0.315, 0.6574], ["Si", 0.1224, 0.3255, 0.7695], ["N", 0.1617, 0.1604, 0.8429], ["Si", 0.6194, 0.1362, 0.7592], ["O", 0.1562, 0.6088, 0.9149], ["Si", 0.2748, 0.102, 0.8354], ["O", 0.9308, 0.1747, 0.8602], ["O", 0.8434, 0.6886, 0.9638], ["O", 0.0197, 0.4938, 0.6523], ["Si", 0.0309, 0.3684, 0.7228], ["O", 0.5764, 0.1713, 0.7922], ["Si", 0.8173, 0.6721, 0.6933], ["Si", 0.5187, 0.8842, 0.9474], ["O", 0.1617, 0.4872, 0.7019], ["N", 0.9001, 0.5959, 0.9113], ["O", 0.8252, 0.6635, 0.6568], ["Si", 0.3943, 0.8491, 0.7325], ["O", 0.0122, 0.5234, 0.8625], ["N", 0.18, 0.413, 0.8472], ["O", 0.3089, 0.7271, 0.7589], ["O", 0.1351, 0.3447, 0.9633], ["Si", 0.6124, 0.6087, 0.8415], ["Si", 0.0328, 0.0375, 0.9265], ["Si", 0.4168, 0.3927, 0.7553], ["O", 0.6743, 0.6775, 0.7043], ["Si", 0.2375, 0.754, 0.9368], ["O", 0.016, 0.9918, 0.656], ["Si", 0.6608, 0.4053, 0.729], ["Si", 0.6668, 0.9356, 0.6906], ["N", 0.5995, 0.4445, 0.7616], ["Zr", 0.2304, 0.0178, 0.6791], ["O", 0.8517, 0.191, 0.9649], ["O", 0.764, 0.1311, 0.817], ["O", 0.2963, 0.699, 0.8558], ["O", 0.1349, 0.605, 0.8071], ["N", 0.3563, 0.7311, 0.9592]]}, "structure_after_r2scan": {"lattice_angstrom": [[9.228, 5.328, 0.0], [-9.228, 5.328, 0.0], [0.0, 0.0, 44.431]], "sites_fractional": [["Si", 0.0021, 0.4977, 0.6154], ["Si", 0.1614, 0.8294, 0.615], ["Si", 0.9997, 0.9945, 0.6185], ["Si", 0.1662, 0.3306, 0.6156], ["Si", 0.331, 0.662, 0.6159], ["Si", 0.339, 0.1668, 0.6158], ["Si", 0.5038, 0.494, 0.6174], ["Si", 0.6618, 0.8357, 0.6197], ["Si", 0.4869, 0.9869, 0.6172], ["Si", 0.6718, 0.3253, 0.6176], ["Si", 0.8306, 0.663, 0.6195], ["Si", 0.8344, 0.1656, 0.6153], ["C", 0.166, 0.6642, 0.6011], ["C", 0.3302, 0.9976, 0.6014], ["C", 0.1664, 0.163, 0.6038], ["C", 0.3364, 0.4966, 0.6031], ["C", 0.4972, 0.8285, 0.6026], ["C", 0.5064, 0.3316, 0.602], ["C", 0.666, 0.6677, 0.6053], ["C", 0.8337, 0.9969, 0.6044], ["C", 0.6615, 0.1563, 0.6031], ["C", 0.8336, 0.4978, 0.6041], ["C", 0.9939, 0.8282, 0.603], ["C", 0.0002, 0.3308, 0.601], ["Si", 0.1665, 0.6664, 0.5595], ["Si", 0.3333, 0.9999, 0.5597], ["Si", 0.1661, 0.1656, 0.5606], ["Si", 0.3345, 0.4999, 0.5603], ["Si", 0.4996, 0.8325, 0.5602], ["Si", 0.5016, 0.333, 0.56], ["Si", 0.6666, 0.6674, 0.5614], ["Si", 0.8334, 0.9988, 0.5609], ["Si", 0.6646, 0.1643, 0.5604], ["Si", 0.8333, 0.5, 0.5607], ["Si", 0.9982, 0.8321, 0.5605], ["Si", 0.0002, 0.333, 0.5595], ["C", 0.1667, 0.5, 0.5461], ["C", 0.3333, 0.8333, 0.5461], ["C", 0.1667, 1.0, 0.5461], ["C", 0.3333, 0.3333, 0.5461], ["C", 0.5, 0.6667, 0.5461], ["C", 0.5, 0.1667, 0.5461], ["C", 0.6667, 0.5, 0.5461], ["C", 0.8333, 0.8333, 0.5461], ["C", 0.6667, 1.0, 0.5461], ["C", 0.8333, 0.3333, 0.5461], ["C", 0.0, 0.6667, 0.5461], ["C", 0.0, 0.1667, 0.5461], ["Si", 0.1667, 0.5, 0.5034], ["Si", 0.3333, 0.8333, 0.5034], ["Si", 0.1667, 1.0, 0.5034], ["Si", 0.3333, 0.3333, 0.5034], ["Si", 0.5, 0.6667, 0.5034], ["Si", 0.5, 0.1667, 0.5034], ["Si", 0.6667, 0.5, 0.5034], ["Si", 0.8333, 0.8333, 0.5034], ["Si", 0.6667, 1.0, 0.5034], ["Si", 0.8333, 0.3333, 0.5034], ["Si", 0.0, 0.6667, 0.5034], ["Si", 0.0, 0.1667, 0.5034], ["C", 0.1667, 0.6667, 0.4893], ["C", 0.3333, 0.0, 0.4893], ["C", 0.1667, 0.1667, 0.4893], ["C", 0.3333, 0.5, 0.4893], ["C", 0.5, 0.8333, 0.4893], ["C", 0.5, 0.3333, 0.4893], ["C", 0.6667, 0.6667, 0.4893], ["C", 0.8333, 0.0, 0.4893], ["C", 0.6667, 0.1667, 0.4893], ["C", 0.8333, 0.5, 0.4893], ["C", 0.0, 0.8333, 0.4893], ["C", 0.0, 0.3333, 0.4893], ["Si", 0.1667, 0.6667, 0.4468], ["Si", 0.3333, 0.0, 0.4468], ["Si", 0.1667, 0.1667, 0.4468], ["Si", 0.3333, 0.5, 0.4468], ["Si", 0.5, 0.8333, 0.4468], ["Si", 0.5, 0.3333, 0.4468], ["Si", 0.6667, 0.6667, 0.4468], ["Si", 0.8333, 0.0, 0.4468], ["Si", 0.6667, 0.1667, 0.4468], ["Si", 0.8333, 0.5, 0.4468], ["Si", 0.0, 0.8333, 0.4468], ["Si", 0.0, 0.3333, 0.4468], ["C", 1.0, 0.5, 0.4327], ["C", 0.1667, 0.8333, 0.4327], ["C", 0.0, 0.0, 0.4327], ["C", 0.1667, 0.3333, 0.4327], ["C", 0.3333, 0.6667, 0.4327], ["C", 0.3333, 0.1667, 0.4327], ["C", 0.5, 0.5, 0.4327], ["C", 0.6667, 0.8333, 0.4327], ["C", 0.5, 1.0, 0.4327], ["C", 0.6667, 0.3333, 0.4327], ["C", 0.8333, 0.6667, 0.4327], ["C", 0.8333, 0.1667, 0.4327], ["Si", 1.0, 0.5, 0.3901], ["Si", 0.1667, 0.8333, 0.3901], ["Si", 0.0, 0.0, 0.3901], ["Si", 0.1667, 0.3333, 0.3901], ["Si", 0.3333, 0.6667, 0.3901], ["Si", 0.3333, 0.1667, 0.3901], ["Si", 0.5, 0.5, 0.3901], ["Si", 0.6667, 0.8333, 0.3901], ["Si", 0.5, 1.0, 0.3901], ["Si", 0.6667, 0.3333, 0.3901], ["Si", 0.8333, 0.6667, 0.3901], ["Si", 0.8333, 0.1667, 0.3901], ["C", 0.1667, 0.6667, 0.3759], ["C", 0.3333, 0.0, 0.3759], ["C", 0.1667, 0.1667, 0.3759], ["C", 0.3333, 0.5, 0.3759], ["C", 0.5, 0.8333, 0.3759], ["C", 0.5, 0.3333, 0.3759], ["C", 0.6667, 0.6667, 0.3759], ["C", 0.8333, 0.0, 0.3759], ["C", 0.6667, 0.1667, 0.3759], ["C", 0.8333, 0.5, 0.3759], ["C", 0.0, 0.8333, 0.3759], ["C", 0.0, 0.3333, 0.3759], ["H", 0.1667, 0.6667, 0.3518], ["H", 0.3333, 0.0, 0.3518], ["H", 0.1667, 0.1667, 0.3518], ["H", 0.3333, 0.5, 0.3518], ["H", 0.5, 0.8333, 0.3518], ["H", 0.5, 0.3333, 0.3518], ["H", 0.6667, 0.6667, 0.3518], ["H", 0.8333, 0.0, 0.3518], ["H", 0.6667, 0.1667, 0.3518], ["H", 0.8333, 0.5, 0.3518], ["H", 0.0, 0.8333, 0.3518], ["H", 0.0, 0.3333, 0.3518], ["Si", 0.9972, 0.4987, 0.0016], ["Si", 0.1585, 0.8266, 0.9981], ["Si", 0.0036, 0.0072, 0.9995], ["Si", 0.1635, 0.3384, 0.9996], ["Si", 0.3363, 0.6771, 0.998], ["Si", 0.3351, 0.1689, 0.0002], ["Si", 0.502, 0.5027, 0.9993], ["Si", 0.6687, 0.8397, 0.9992], ["Si", 0.5012, 0.0055, 0.0016], ["Si", 0.6645, 0.3342, 0.0005], ["Si", 0.8331, 0.6721, 0.0004], ["Si", 0.8335, 0.1697, 0.0017], ["C", 0.1659, 0.6666, 0.0135], ["C", 0.3279, 0.9972, 0.0135], ["C", 0.1695, 0.1729, 0.0131], ["C", 0.3343, 0.5057, 0.0117], ["C", 0.5018, 0.8376, 0.0143], ["C", 0.4996, 0.3363, 0.0147], ["C", 0.6666, 0.6707, 0.0135], ["C", 0.8359, 0.0031, 0.0139], ["C", 0.6678, 0.1705, 0.0154], ["C", 0.8317, 0.5032, 0.0135], ["C", 0.0007, 0.838, 0.0136], ["C", 0.9992, 0.3351, 0.0161], ["Si", 0.1672, 0.6668, 0.0563], ["Si", 0.3314, 0.9985, 0.0563], ["Si", 0.1673, 0.168, 0.0563], ["Si", 0.3334, 0.5013, 0.0557], ["Si", 0.5002, 0.8337, 0.0566], ["Si", 0.4999, 0.3339, 0.0567], ["Si", 0.6665, 0.6675, 0.0563], ["Si", 0.8337, 0.0001, 0.0565], ["Si", 0.667, 0.1673, 0.0572], ["Si", 0.8325, 0.5001, 0.0566], ["Si", 0.0007, 0.8345, 0.0564], ["Si", 1.0, 0.3335, 0.0575], ["C", 0.1667, 0.5, 0.0707], ["C", 0.3333, 0.8333, 0.0707], ["C", 0.1667, 1.0, 0.0707], ["C", 0.3333, 0.3333, 0.0707], ["C", 0.5, 0.6667, 0.0707], ["C", 0.5, 0.1667, 0.0707], ["C", 0.6667, 0.5, 0.0707], ["C", 0.8333, 0.8333, 0.0707], ["C", 0.6667, 1.0, 0.0707], ["C", 0.8333, 0.3333, 0.0707], ["C", 0.0, 0.6667, 0.0707], ["C", 0.0, 0.1667, 0.0707], ["Si", 0.1667, 0.5, 0.1133], ["Si", 0.3333, 0.8333, 0.1133], ["Si", 0.1667, 1.0, 0.1133], ["Si", 0.3333, 0.3333, 0.1133], ["Si", 0.5, 0.6667, 0.1133], ["Si", 0.5, 0.1667, 0.1133], ["Si", 0.6667, 0.5, 0.1133], ["Si", 0.8333, 0.8333, 0.1133], ["Si", 0.6667, 1.0, 0.1133], ["Si", 0.8333, 0.3333, 0.1133], ["Si", 0.0, 0.6667, 0.1133], ["Si", 0.0, 0.1667, 0.1133], ["C", 0.1667, 0.6667, 0.1275], ["C", 0.3333, 0.0, 0.1275], ["C", 0.1667, 0.1667, 0.1275], ["C", 0.3333, 0.5, 0.1275], ["C", 0.5, 0.8333, 0.1275], ["C", 0.5, 0.3333, 0.1275], ["C", 0.6667, 0.6667, 0.1275], ["C", 0.8333, 0.0, 0.1275], ["C", 0.6667, 0.1667, 0.1275], ["C", 0.8333, 0.5, 0.1275], ["C", 0.0, 0.8333, 0.1275], ["C", 0.0, 0.3333, 0.1275], ["Si", 0.1667, 0.6667, 0.17], ["Si", 0.3333, 0.0, 0.17], ["Si", 0.1667, 0.1667, 0.17], ["Si", 0.3333, 0.5, 0.17], ["Si", 0.5, 0.8333, 0.17], ["Si", 0.5, 0.3333, 0.17], ["Si", 0.6667, 0.6667, 0.17], ["Si", 0.8333, 0.0, 0.17], ["Si", 0.6667, 0.1667, 0.17], ["Si", 0.8333, 0.5, 0.17], ["Si", 0.0, 0.8333, 0.17], ["Si", 0.0, 0.3333, 0.17], ["C", 1.0, 0.5, 0.1841], ["C", 0.1667, 0.8333, 0.1841], ["C", 0.0, 0.0, 0.1841], ["C", 0.1667, 0.3333, 0.1841], ["C", 0.3333, 0.6667, 0.1841], ["C", 0.3333, 0.1667, 0.1841], ["C", 0.5, 0.5, 0.1841], ["C", 0.6667, 0.8333, 0.1841], ["C", 0.5, 1.0, 0.1841], ["C", 0.6667, 0.3333, 0.1841], ["C", 0.8333, 0.6667, 0.1841], ["C", 0.8333, 0.1667, 0.1841], ["Si", 1.0, 0.5, 0.2267], ["Si", 0.1667, 0.8333, 0.2267], ["Si", 0.0, 0.0, 0.2267], ["Si", 0.1667, 0.3333, 0.2267], ["Si", 0.3333, 0.6667, 0.2267], ["Si", 0.3333, 0.1667, 0.2267], ["Si", 0.5, 0.5, 0.2267], ["Si", 0.6667, 0.8333, 0.2267], ["Si", 0.5, 1.0, 0.2267], ["Si", 0.6667, 0.3333, 0.2267], ["Si", 0.8333, 0.6667, 0.2267], ["Si", 0.8333, 0.1667, 0.2267], ["C", 0.1667, 0.6667, 0.2409], ["C", 0.3333, 0.0, 0.2409], ["C", 0.1667, 0.1667, 0.2409], ["C", 0.3333, 0.5, 0.2409], ["C", 0.5, 0.8333, 0.2409], ["C", 0.5, 0.3333, 0.2409], ["C", 0.6667, 0.6667, 0.2409], ["C", 0.8333, 0.0, 0.2409], ["C", 0.6667, 0.1667, 0.2409], ["C", 0.8333, 0.5, 0.2409], ["C", 0.0, 0.8333, 0.2409], ["C", 0.0, 0.3333, 0.2409], ["H", 0.1667, 0.6667, 0.265], ["H", 0.3333, 0.0, 0.265], ["H", 0.1667, 0.1667, 0.265], ["H", 0.3333, 0.5, 0.265], ["H", 0.5, 0.8333, 0.265], ["H", 0.5, 0.3333, 0.265], ["H", 0.6667, 0.6667, 0.265], ["H", 0.8333, 0.0, 0.265], ["H", 0.6667, 0.1667, 0.265], ["H", 0.8333, 0.5, 0.265], ["H", 0.0, 0.8333, 0.265], ["H", 0.0, 0.3333, 0.265], ["O", 0.5602, 0.4602, 0.8189], ["Si", 0.521, 0.3265, 0.6679], ["Si", 0.741, 0.5845, 0.8972], ["Zr", 0.3018, 0.3333, 0.8733], ["Si", 0.9659, 0.9736, 0.6941], ["O", 0.4417, 0.9434, 0.6535], ["O", 0.2844, 0.3751, 0.778], ["N", 0.9531, 0.3305, 0.9121], ["O", 0.6409, 0.0722, 0.6915], ["O", 0.2555, 0.9515, 0.8528], ["O", 0.1682, 0.3522, 0.6523], ["Si", 0.0946, 0.7964, 0.7279], ["O", 0.4889, 0.1636, 0.914], ["O", 0.7415, 0.611, 0.8614], ["Si", 0.6855, 0.4765, 0.7954], ["Si", 0.9666, 0.1906, 0.8951], ["Si", 0.6762, 0.2106, 0.8204], ["O", 0.6887, 0.271, 0.7393], ["O", 0.6477, 0.7392, 0.8216], ["Si", 0.0579, 0.2304, 0.8345], ["O", 0.0408, 0.6648, 0.7516], ["N", 0.6573, 0.8587, 0.9611], ["O", 0.7939, 0.5208, 0.7114], ["N", 0.5634, 0.8704, 0.91], ["N", 0.5158, 0.8047, 0.7147], ["Si", 0.5564, 0.6737, 0.7277], ["N", 0.2561, 0.8222, 0.7058], ["O", 0.86, 0.0108, 0.9146], ["N", 0.6852, 0.6923, 0.9155], ["O", 0.1663, 0.9378, 0.7492], ["N", 0.3049, 0.6533, 0.6553], ["Si", 0.1367, 0.6079, 0.7703], ["N", 0.8225, 0.9732, 0.7037], ["Si", 0.7323, 0.7629, 0.7896], ["N", 0.1165, 0.1828, 0.9059], ["N", 0.3622, 0.4907, 0.9125], ["O", 0.2921, 0.0687, 0.7997], ["O", 0.357, 0.1671, 0.9636], ["O", 0.1314, 0.0919, 0.7031], ["O", 0.6062, 0.1598, 0.8531], ["Si", 0.7045, 0.8553, 0.9241], ["O", 0.5144, 0.5023, 0.963], ["Si", 0.7587, 0.2271, 0.6768], ["Si", 0.992, 0.5054, 0.8987], ["Si", 0.5216, 0.526, 0.927], ["N", 0.4397, 0.005, 0.7483], ["O", 0.7591, 0.3874, 0.8111], ["N", 0.5093, 0.0218, 0.9627], ["O", 0.0156, 0.0221, 0.9627], ["Si", 0.161, 0.4896, 0.6661], ["N", 0.0644, 0.4383, 0.7579], ["O", 0.519, 0.4686, 0.6539], ["Zr", 0.3901, 0.6708, 0.8916], ["Si", 0.152, 0.552, 0.8411], ["O", 0.5227, 0.3291, 0.7043], ["O", 0.7995, 0.6532, 0.7922], ["O", 0.3469, 0.2095, 0.7487], ["Si", 0.2932, 0.7996, 0.6676], ["O", 0.325, 0.8625, 0.9111], ["O", 0.8401, 0.1842, 0.6515], ["O", 0.7355, 0.0766, 0.7607], ["O", 0.4663, 0.5611, 0.861], ["Si", 0.9657, 0.7321, 0.9383], ["Zr", 0.4318, 0.0399, 0.8783], ["Si", 0.8319, 0.0798, 0.7896], ["Si", 0.3175, 0.0584, 0.7639], ["O", 0.3953, 0.2133, 0.8588], ["N", 0.1641, 0.8303, 0.6529], ["O", 0.4241, 0.5048, 0.731], ["O", 0.6462, 0.8551, 0.6559], ["O", 0.9865, 0.4757, 0.9647], ["N", 0.971, 0.8093, 0.7053], ["O", 0.0057, 0.8748, 0.9173], ["Si", 0.5018, 0.1693, 0.9493], ["O", 0.8843, 0.313, 0.7022], ["O", 0.0569, 0.2338, 0.7363], ["N", 0.366, 0.1817, 0.6543], ["N", 0.0047, 0.2131, 0.7975], ["O", 0.6431, 0.3122, 0.9639], ["O", 0.5896, 0.4385, 0.908], ["Si", 0.9852, 0.3338, 0.9503], ["O", 0.6255, 0.7219, 0.7612], ["O", 0.8441, 0.9343, 0.789], ["N", 0.1227, 0.7826, 0.9586], ["N", 0.6699, 0.3094, 0.6575], ["Si", 0.1139, 0.3145, 0.7693], ["N", 0.1528, 0.1512, 0.8421], ["Si", 0.6124, 0.1238, 0.7589], ["O", 0.1532, 0.6031, 0.9147], ["Si", 0.2629, 0.0891, 0.8351], ["O", 0.923, 0.1678, 0.8603], ["O", 0.8409, 0.6875, 0.9637], ["O", 0.0181, 0.4904, 0.6522], ["Si", 0.0261, 0.3606, 0.7227], ["O", 0.5671, 0.156, 0.7919], ["Si", 0.812, 0.6623, 0.6931], ["Si", 0.5142, 0.8788, 0.9471], ["O", 0.1569, 0.4804, 0.7019], ["N", 0.8979, 0.5919, 0.9113], ["O", 0.8217, 0.6561, 0.6566], ["Si", 0.3885, 0.8374, 0.7323], ["O", 0.0088, 0.5175, 0.8626], ["N", 0.173, 0.404, 0.8467], ["O", 0.3039, 0.7159, 0.7588], ["O", 0.1334, 0.3406, 0.9631], ["Si", 0.6051, 0.5963, 0.8413], ["Si", 0.0265, 0.0314, 0.9263], ["Si", 0.4098, 0.382, 0.7554], ["O", 0.6683, 0.6672, 0.7036], ["Si", 0.2327, 0.7472, 0.9371], ["O", 0.0129, 0.9859, 0.6558], ["Si", 0.654, 0.3946, 0.7292], ["Si", 0.6631, 0.9278, 0.6904], ["N", 0.5924, 0.4329, 0.7617], ["Zr", 0.231, 0.0153, 0.6801], ["O", 0.8497, 0.1882, 0.9648], ["O", 0.7509, 0.1107, 0.8169], ["O", 0.2925, 0.6907, 0.8558], ["O", 0.1304, 0.5968, 0.807], ["N", 0.3521, 0.7257, 0.9594]]}, "definitions": "The barrier for holes is the channel's valence edge less the insulator's, and that for electrons is the insulator's conduction edge less the channel's. By our own rule, the glass's valence edge passes over one filled level for every 20 anions, which in oxides usually puts it 0.2 to 0.7 eV under the highest, and with nitrogen can put it further. Its conduction edge passes over up to as many empty levels that are spread over fewer than ten atoms.", "run_times": ["r²SCAN and HSE06 on the channel's crystal (8 atoms): 8 s on 16 vCPUs (Intel Xeon).", "melt, quench and vibrations of the glass with PET-MAD, 6 runs (115 atoms): 2,120 to 2,953 s each on 4 vCPUs (AMD EPYC).", "r²SCAN relaxation of the glass in the DFT code, 5 runs (115 atoms): 186 to 619 s each on 16 vCPUs (Intel Xeon).", "levels of the glass in the DFT code, once with HSE06 and twice with dielectric-dependent PBE0, 5 runs (115 atoms): 243 to 343 s each on 16 vCPUs (Intel Xeon).", "r²SCAN relaxation of the glass in the DFT code, with no result: 742 s on 16 vCPUs (Intel Xeon).", "melt and quench of the insulator on the channel with PET-MAD, 10 runs (288 atoms): 856 to 1,780 s each on 16 vCPUs (AMD EPYC, Intel Xeon).", "r²SCAN relaxation of the stack in the DFT code, 10 runs (384 atoms): 138 to 563 s each on 16 vCPUs (AMD EPYC, Intel Xeon)."]}